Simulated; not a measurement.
{"material": "amorphous SiO₂/largely crystalline HfO₂ with an oxide layer of 75% Tc and 25% Be", "family": "dipole layers between amorphous silica and largely crystalline hafnia", "design": {"dopant": "Be", "codopant": "Tc", "share": 75}, "added_cations_1e14_per_cm2": {"Be": 1.81, "Tc": 5.44}, "method": "Learned potentials made this structure. NEP89 quenched the two films, and PET-MAD relaxed them, and then, with every mass set to 25 u, melted the middle of the stack at 5000 K, held it at 3200 K for 4.5 ps, cooled it to 1400 K in 9 ps and then to 100 K, and relaxed it. r²SCAN at 500 eV (PAW, Γ point, dipole correction) then relaxed it for up to 12 steps, towards 0.12 eV/Å. Atoms tagged 0 stayed where the potentials put them, and those tagged 2 moved as one body. The undoped stacks' and crystalline oxides' values were calculated beforehand in the DFT code, with the same PAW files. A threshold shift is the vacuum step of a blank, which is the same stack with a layer of HfO₂, less this stack's. In trials with Tc alone, no chain of bonds joined the silica to the hafnia in 8 of 11 cells. The shift of such a cell is that of two separate faces with the oxide between them, and not of a bonded gate stack.", "check_against_measurements": "This method missed its check: for six elements, differences between mean shifts were 0.32 V off, where 0.25 was allowed and predicting no change gives 0.44. That supports a large change's direction, and not its size. The other quantities are unchecked. No measured shift was compared for Be. No measured shift was compared for Tc.", "limits": "There is no silicon channel, gate metal or fixed charge, and the layer was put at the interface by hand. The potentials have no explicit long-range electrostatics. PET-MAD's energies favour large dipoles more than r²SCAN's do, so it probably exaggerates differences between layers. The slab's free faces can set its gap. The melt's height is fixed by an assumed volume for each oxide, which the added thickness mostly repeats.", "note": "This is one small glass. Its step scatters from glass to glass by 0.6 to 1.2 V, depending on the layer, so only the mean of many is a prediction. A state's shares are as the DFT code divides it among the atoms, and another division would give other shares.", "zero_of_the_shifts": "The blank only adds HfO₂ to HfO₂, which should shift nothing, yet its vacuum step lies 0.26 ± 0.05 V from that of the stack with no layer, for an unknown cause. So the zero of these shifts is unsure by about that much, and those from the blank were mostly more negative than the measured ones.", "r2SCAN": {"vacuum_step_hafnia_less_silica_eV": -2.077, "slab_gap_eV": 0.863, "highest_filled_state_shares": {"O": 0.95, "Si": 0.02, "Hf": 0.03, "Tc": 0.0, "Be": 0.01}, "lowest_empty_state_shares": {"O": 0.48, "Si": 0.0, "Hf": 0.03, "Tc": 0.49, "Be": 0.0}, "threshold_shift_V": 0.402, "largest_force_left_eV_per_angstrom": 0.463, "dopants": {"Be": {"effective_coordination_number": 2.46, "oxygen_bond_angstrom": 1.529, "share_of_its_oxygens_on_Si": 0.6, "share_of_its_oxygens_on_Hf": 0.4}, "Tc": {"effective_coordination_number": 4.25, "oxygen_bond_angstrom": 1.742, "share_of_its_oxygens_on_Si": 0.0, "share_of_its_oxygens_on_Hf": 0.65}}, "Si_O_Si_bridges": 46, "oxygens_on_one_Si": 4, "O_O_bonds": 0}, "structure_from_the_learned_potentials": {"cell_angstrom": [10.5, 10.5, 31.0], "elements": "O O O Si O O O Si Si Si O O O O Si O O O O O O O O O O Si Si O O O Si Si O Si O O Si O O O Si Si Si O Si O O Si O O O O O O O O Si O Si O O Si Si O Si O Si Si O Si O O O Hf O O Hf O O Hf O O O Hf O O Hf Hf Hf O O Hf Hf O O O Hf Hf O O O O O O O Hf O Hf Hf Hf O O O O O O O Hf O O Hf O O Hf O Hf O O O Hf Hf O Hf O O O O O O O O Hf Hf O O O O O O Tc Tc O O O O O O O O Tc Tc O O O Be O O Tc O Tc Be O O O O", "tags": "1001110110101101100000101001101011100010000010100111001000101100001101112212211111121222211122112122221221111212122211112211211111112121122221211111111111111111111111111111111", "positions_angstrom": [[8.372, 10.144, 11.845], [8.244, 7.063, 5.073], [1.873, 1.411, 6.892], [3.679, 5.574, 10.766], [3.338, 5.76, 12.305], [2.437, 6.208, 9.996], [1.326, 9.439, 7.161], [6.721, 6.128, 10.665], [9.882, 2.66, 9.515], [7.905, 9.722, 8.368], [7.339, 2.184, 12.131], [9.821, 8.393, 6.351], [7.336, 7.519, 11.256], [2.174, 2.441, 12.561], [4.308, 3.884, 6.281], [1.185, 0.201, 11.452], [5.902, 3.062, 9.963], [9.495, 9.501, 8.698], [7.973, 9.884, 5.158], [5.726, 4.216, 5.558], [7.394, 2.097, 5.425], [3.8, 10.243, 7.386], [9.955, 1.728, 12.53], [7.485, 3.846, 7.474], [7.401, 5.904, 9.208], [7.238, 3.66, 5.862], [0.405, 1.994, 6.641], [0.718, 2.635, 10.416], [7.904, 1.342, 15.824], [1.698, 5.361, 7.628], [4.678, 9.484, 13.252], [2.68, 9.256, 8.009], [3.568, 3.964, 10.414], [2.383, 9.637, 11.276], [8.828, 1.617, 10.149], [7.784, 0.582, 7.487], [1.443, 4.853, 6.097], [3.001, 4.612, 5.587], [4.944, 3.14, 12.456], [8.394, 4.509, 5.083], [8.338, 4.94, 8.332], [3.43, 1.327, 7.282], [1.965, 6.646, 8.567], [0.536, 7.417, 8.624], [7.181, 9.161, 11.286], [4.382, 4.26, 7.885], [9.311, 4.17, 9.373], [0.031, 8.687, 7.754], [7.431, 8.528, 7.33], [2.586, 9.555, 9.635], [3.596, 10.203, 12.214], [5.975, 9.453, 12.282], [0.649, 3.451, 6.005], [0.347, 5.81, 5.294], [7.012, 9.632, 9.71], [4.195, 2.248, 6.194], [9.213, 5.822, 5.609], [9.158, 5.789, 7.236], [6.276, 3.286, 11.592], [9.852, 1.128, 5.761], [4.113, 7.963, 13.465], [0.94, 1.773, 11.802], [8.248, 0.815, 5.934], [3.086, 7.684, 7.948], [8.273, 8.459, 5.914], [10.147, 2.132, 8.037], [2.807, 7.159, 12.969], [4.483, 3.283, 9.214], [3.798, 1.894, 8.754], [8.607, 1.256, 11.726], [2.056, 8.149, 11.885], [5.103, 6.228, 10.377], [9.169, 1.053, 23.651], [5.246, 9.889, 24.352], [2.223, 9.912, 22.096], [3.972, 2.747, 25.55], [5.445, 6.21, 24.039], [0.536, 6.764, 18.08], [4.69, 6.053, 21.631], [3.07, 4.768, 21.652], [9.594, 7.852, 19.983], [7.682, 2.584, 21.047], [9.036, 3.562, 16.994], [2.865, 7.772, 25.296], [9.573, 7.935, 23.243], [1.077, 4.423, 23.857], [5.339, 2.677, 24.009], [7.799, 1.01, 25.188], [0.408, 6.419, 23.839], [6.599, 7.459, 15.537], [9.882, 5.9, 22.022], [8.361, 7.47, 21.518], [2.625, 4.426, 25.159], [3.426, 9.727, 25.745], [8.88, 3.809, 23.377], [10.399, 2.617, 21.957], [0.007, 2.621, 24.116], [7.958, 0.429, 21.713], [6.044, 8.158, 24.841], [6.894, 5.997, 25.537], [3.831, 4.33, 23.514], [6.36, 4.395, 23.632], [7.565, 5.63, 20.768], [8.759, 9.531, 25.15], [1.171, 8.367, 24.387], [5.905, 9.708, 19.547], [1.392, 4.521, 20.478], [1.438, 0.058, 16.13], [5.71, 6.315, 19.876], [8.02, 7.631, 24.711], [9.83, 3.428, 19.718], [9.168, 2.68, 25.669], [3.286, 0.072, 16.69], [1.494, 2.756, 25.722], [1.596, 6.181, 25.6], [1.149, 0.764, 24.181], [4.305, 3.488, 17.197], [3.12, 8.182, 21.588], [4.914, 10.089, 14.703], [7.599, 9.245, 22.546], [10.256, 9.86, 23.588], [3.899, 7.8, 23.638], [6.051, 1.679, 18.728], [1.436, 7.125, 15.931], [6.183, 0.067, 25.927], [3.05, 9.151, 18.427], [4.28, 8.011, 19.789], [3.891, 0.137, 19.663], [6.878, 4.755, 15.838], [10.294, 9.623, 19.585], [3.63, 0.676, 21.556], [1.741, 8.659, 19.958], [7.931, 4.323, 25.035], [9.96, 10.182, 21.588], [6.462, 0.948, 23.623], [2.445, 2.598, 21.53], [6.787, 7.964, 20.165], [6.693, 2.762, 25.518], [9.324, 6.056, 25.047], [3.849, 0.95, 23.674], [4.05, 6.038, 25.558], [8.944, 4.338, 21.398], [2.724, 1.146, 25.32], [6.027, 4.188, 19.574], [2.005, 2.861, 18.505], [7.216, 6.76, 23.089], [8.169, 6.163, 18.171], [5.984, 0.739, 21.034], [1.073, 9.904, 17.91], [6.099, 2.562, 20.172], [3.011, 4.17, 17.994], [1.852, 6.609, 14.125], [4.71, 9.486, 22.072], [6.923, 4.814, 11.614], [2.91, 7.792, 16.986], [8.007, 10.25, 19.852], [5.436, 6.233, 17.855], [0.261, 1.677, 15.719], [0.977, 1.102, 19.935], [9.237, 1.931, 16.654], [5.847, 6.058, 16.101], [9.445, 1.058, 18.116], [5.318, 9.523, 17.661], [2.102, 6.442, 22.282], [3.493, 3.024, 12.202], [9.695, 6.823, 15.934], [3.625, 4.991, 19.456], [9.416, 7.162, 17.62], [9.085, 8.858, 17.696], [0.854, 2.753, 20.416], [4.718, 10.043, 16.23], [4.825, 2.828, 21.483], [0.991, 8.941, 15.245], [2.14, 5.108, 16.854], [4.422, 5.775, 15.24]]}, "structure_after_r2SCAN": {"cell_angstrom": [10.5, 10.5, 31.0], "elements": "O O O Si O O O Si Si Si O O O O Si O O O O O O O O O O Si Si O O O Si Si O Si O O Si O O O Si Si Si O Si O O Si O O O O O O O O Si O Si O O Si Si O Si O Si Si O Si O O O Hf O O Hf O O Hf O O O Hf O O Hf Hf Hf O O Hf Hf O O O Hf Hf O O O O O O O Hf O Hf Hf Hf O O O O O O O Hf O O Hf O O Hf O Hf O O O Hf Hf O Hf O O O O O O O O Hf Hf O O O O O O Tc Tc O O O O O O O O Tc Tc O O O Be O O Tc O Tc Be O O O O", "tags": "1001110110101101100000101001101011100010000010100111001000101100001101112212211111121222211122112122221221111212122211112211211111112121122221211111111111111111111111111111111", "positions_angstrom": [[8.32, 10.15, 11.867], [8.244, 7.063, 5.073], [1.873, 1.411, 6.892], [3.632, 5.603, 10.821], [3.269, 5.963, 12.337], [2.408, 6.182, 9.994], [1.326, 9.439, 7.161], [6.694, 6.119, 10.676], [9.873, 2.68, 9.503], [7.905, 9.722, 8.368], [7.295, 2.187, 12.13], [9.821, 8.393, 6.351], [7.294, 7.523, 11.266], [2.067, 2.435, 12.691], [4.308, 3.884, 6.281], [1.094, 0.298, 11.352], [5.853, 3.084, 9.989], [9.495, 9.501, 8.698], [7.973, 9.884, 5.158], [5.726, 4.216, 5.558], [7.394, 2.097, 5.425], [3.8, 10.243, 7.386], [9.906, 1.737, 12.568], [7.485, 3.846, 7.474], [7.386, 5.884, 9.23], [7.238, 3.66, 5.862], [0.405, 1.994, 6.641], [0.686, 2.748, 10.455], [7.562, 2.736, 15.541], [1.698, 5.361, 7.628], [4.59, 9.769, 13.076], [2.68, 9.256, 8.009], [3.521, 3.971, 10.476], [2.33, 9.792, 11.148], [8.85, 1.625, 10.174], [7.784, 0.582, 7.487], [1.443, 4.853, 6.097], [3.001, 4.612, 5.587], [4.881, 3.108, 12.47], [8.394, 4.509, 5.083], [8.338, 4.94, 8.332], [3.43, 1.327, 7.282], [1.965, 6.646, 8.567], [0.536, 7.417, 8.624], [7.147, 9.164, 11.262], [4.382, 4.26, 7.885], [9.302, 4.182, 9.38], [0.031, 8.687, 7.754], [7.431, 8.528, 7.33], [2.54, 9.692, 9.554], [3.554, 10.458, 11.984], [5.87, 9.496, 12.136], [0.649, 3.451, 6.005], [0.347, 5.81, 5.294], [7.011, 9.64, 9.699], [4.195, 2.248, 6.194], [9.213, 5.822, 5.609], [9.158, 5.789, 7.236], [6.221, 3.291, 11.612], [9.852, 1.128, 5.761], [3.903, 8.335, 13.449], [0.862, 1.832, 11.788], [8.248, 0.815, 5.934], [3.086, 7.684, 7.948], [8.273, 8.459, 5.914], [10.147, 2.132, 8.037], [2.709, 7.408, 12.884], [4.438, 3.301, 9.23], [3.798, 1.894, 8.754], [8.561, 1.257, 11.733], [2.047, 8.296, 11.682], [5.071, 6.203, 10.404], [8.575, 2.312, 23.043], [4.651, 11.149, 23.744], [1.558, 11.075, 21.565], [3.378, 4.006, 24.942], [4.85, 7.469, 23.431], [-0.057, 7.97, 17.534], [4.098, 7.275, 21.086], [2.482, 6.007, 21.078], [8.973, 9.2, 19.341], [7.012, 3.873, 20.468], [9.061, 4.781, 16.594], [2.271, 9.032, 24.688], [8.973, 9.204, 22.628], [0.483, 5.682, 23.248], [4.744, 3.936, 23.401], [7.205, 2.269, 24.579], [-0.187, 7.678, 23.231], [6.366, 7.89, 14.852], [9.287, 7.155, 21.393], [7.774, 8.738, 20.896], [2.031, 5.685, 24.551], [2.832, 10.987, 25.136], [8.286, 5.088, 22.782], [9.688, 3.808, 21.375], [-0.588, 3.88, 23.508], [7.355, 1.723, 21.12], [5.45, 9.418, 24.233], [6.299, 7.257, 24.929], [3.237, 5.589, 22.906], [5.765, 5.655, 23.024], [6.989, 6.859, 20.151], [8.165, 10.79, 24.542], [0.576, 9.627, 23.778], [5.163, 10.924, 19.229], [0.806, 5.695, 19.92], [1.124, 1.096, 15.262], [5.09, 7.558, 19.303], [7.426, 8.891, 24.103], [9.29, 4.526, 19.167], [8.574, 3.939, 25.061], [2.933, 1.027, 15.902], [0.9, 4.015, 25.113], [1.001, 7.44, 24.992], [0.555, 2.023, 23.573], [3.672, 4.581, 16.762], [2.502, 9.388, 20.983], [4.876, 10.601, 14.393], [6.969, 10.536, 21.962], [9.662, 11.119, 22.98], [3.304, 9.059, 23.03], [5.378, 2.947, 18.139], [0.881, 8.162, 15.425], [5.588, 1.326, 25.319], [2.561, 10.298, 17.734], [3.622, 9.138, 19.226], [3.199, 1.358, 19.077], [6.526, 5.387, 16.029], [9.938, 10.87, 18.935], [2.825, 1.943, 20.922], [1.17, 9.903, 19.322], [7.337, 5.583, 24.426], [9.303, 11.448, 20.942], [5.868, 2.208, 23.015], [1.67, 3.843, 21.237], [6.131, 9.186, 19.707], [6.098, 4.022, 24.909], [8.729, 7.315, 24.439], [3.254, 2.21, 23.065], [3.456, 7.297, 24.95], [8.341, 5.582, 20.816], [2.13, 2.405, 24.712], [5.419, 5.438, 19.0], [1.425, 3.973, 18.087], [6.636, 8.016, 22.482], [7.544, 7.559, 17.586], [5.154, 2.202, 20.594], [0.675, 11.11, 17.127], [5.418, 3.809, 19.575], [2.389, 5.305, 17.534], [1.566, 7.105, 13.953], [4.081, 10.733, 21.306], [6.872, 4.814, 11.652], [2.354, 8.762, 16.512], [7.093, 11.601, 19.319], [4.888, 7.406, 17.286], [-0.115, 2.73, 15.281], [0.645, 2.244, 19.605], [8.991, 3.134, 16.303], [5.528, 6.719, 15.745], [9.135, 2.249, 17.788], [4.72, 10.586, 17.294], [1.494, 7.684, 21.694], [3.43, 2.975, 12.224], [9.156, 8.118, 15.372], [3.002, 6.288, 18.877], [8.85, 8.49, 17.054], [8.634, 10.208, 17.094], [0.283, 3.94, 19.909], [4.398, 10.928, 15.773], [3.909, 4.207, 20.601], [0.723, 9.899, 14.491], [1.448, 6.13, 16.391], [4.215, 6.16, 14.844]]}, "run_times": ["melt and quench of 2 cells with the learned potential PET-MAD, 64 runs (175 atoms): 2,237 to 7,540 s each on 4 vCPUs (AMD EPYC, Intel Xeon).", "r²SCAN relaxation, 126 runs (175 atoms): 213 to 1,659 s each on 16 vCPUs (AMD EPYC, Intel Xeon).", "HSE06 single point, 3 runs (175 atoms): 982 to 1,616 s each on 16 vCPUs (AMD EPYC, Intel Xeon)."]}